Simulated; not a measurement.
{"formula": "Ga2S3", "space_group": "Cc", "property": "refractive index and optical absorption", "method": {"name": "r²SCAN by independent particles, moved to HSE06's gap, without excitons, local fields, phonons or spin–orbit coupling", "program": "dft", "known_error": "In our tests on 54 crystals with direct gaps over 1.2 eV, it missed the refractive index measured below the gap by 3% on average, while Abbe numbers were about a quarter too high, and absorption near the edge was often only half the measured."}, "notes": ["The onsets share the error of HSE06's gap. In our tests on 150 semiconductors to which it gave 1 to 4 eV, HSE06 missed the measured gap by 0.3 eV on average, and was up to about 1 eV too narrow in ionic ones.", "The remaining notes are on the crystal's structure and ground state.", "The gap in r²SCAN is typically 20 to 30% too narrow, by our tests."], "structure": {"cell": {"a": 11.254, "b": 6.458, "c": 7.059, "beta": 121.07}, "sites": [["Ga", "4a", 0, 0.0664, 0], ["Ga", "4a", 0.1591, 0.4023, 0.4903], ["S", "4a", 0.0303, 0.4128, 0.1076], ["S", "4a", 0.2021, 0.0893, 0.6343], ["S", "4a", 0.3631, 0.413, 0.117]], "relaxed_in": "r²SCAN", "starting_structure": "a measured one from the Crystallography Open Database"}, "values": {"refractive_index_at_long_wavelengths": 2.34, "electronic_permittivity": 5.47, "refractive_index_at_589_nm": 2.45, "refractive_index_at_589_nm_by_polarisation": {"at 28° from a": 2.42, "along b": 2.45, "at 59° from c": 2.47}, "birefringence_at_long_wavelengths": 0.039, "birefringence_at_589_nm": 0.041, "abbe_number": 16, "onset_of_direct_absorption_at_1_per_μm_eV": 3.11, "onset_above_band_gap_eV": 0.17, "onset_of_direct_absorption_at_10_per_μm_eV": 4.16, "direct_absorption_at_589_nm_per_μm": 0, "efficiency_of_an_ideal_solar_cell_0.5_μm_thick_by_direct_absorption_percent": 3.6}, "measured": ["Measured on Ga2S3 (γ, F-43m): electronic permittivity 5.8 (298 K, infrared reflectivity).", "Measured: size of the birefringence 0.0239 (β, monoclinic, single crystal)."], "ground_state": {"method": "r²SCAN", "program": "dft", "energy_above_hull_meV_per_atom": 0, "magnetic_order": "none"}, "notes_on_the_results": {"notes": ["Every transition is moved up by 0.62 eV, which makes the least direct gap 2.95 eV, as in HSE06. That is also its band gap.", "The transition across r²SCAN's least direct gap, at Γ, is allowed: its Kane energy 2|p|²/m is 1.7 eV, as a mean over polarisations.", "Some polarisation reaches 1 per μm at 2.97 eV, and at 3.63 eV all of them do, a spread of 0.67 eV.", "Up to 10 eV, the mean ε₂, smoothed, has peaks of 8.8 at 5.9 eV and 9.5 at 7.1 eV.", "Sunlight (AM1.5G) offers 2.2 mA/cm² above the band gap of 2.95 eV, of which a film 500 nm thick on a mirror, with no reflection at its front, absorbs 1.5. With only the radiative loss of a perfect absorber with that gap, a film's efficiency would be 3.6%."]}, "run_times": {"this_property": ["HSE06 single point with band energies (10 atoms, 48 k-points, bands at 3 k-points): 72 s on 16 vCPUs (AMD EPYC).", "r²SCAN single point with independent-particle optics, 2 runs (10 atoms, 100 k-points): 14 s (1 k-point for the optics, 18 empty bands) and 4.1 min (42 empty bands) on 4 vCPUs (AMD EPYC).", "Together these used 36 vCPU-minutes."]}}